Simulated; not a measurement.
{"formula": "Sr3ScSn2O9", "space_group": "P-3m1", "property": "magnetic moments under pressure", "method": {"name": "r²SCAN, from cells of slightly less and more volume with the shape and atoms relaxed, at 0 K", "program": "dft", "known_error": "In our tests of r²SCAN on three strongly magnetic metals, the net moment's fall with pressure was within 12% of the measured one in two of them, but three times too small in YFe₂, and in 29 crystals whose d ln m/d ln V was 1 or more, another meta-GGA found no magnetic order in half, and typically differed by a factor of two in the rest."}, "notes": ["The values leave out spin–orbit coupling.", "The remaining notes are on the crystal's structure and ground state.", "r²SCAN can give a metal moments that are too large, or that the real one lacks, and can choose the wrong order."], "caution": "The crystal's structure or ground state is in some doubt; see the notes after the results.", "values": {"log_moment_slope_with_log_volume": 0.35, "hydrostatic_bulk_modulus_GPa": 153}, "structure": {"cell": {"a": 5.767, "c": 7.064}, "sites": [["Sr", "1a", 0, 0, 0], ["Sr", "2d", "1/3", "2/3", 0.3392], ["Sc", "1b", 0, 0, 0.5], ["Sn", "2d", "1/3", "2/3", 0.8332], ["O", "3e", 0.5, 0, 0], ["O", "6i", 0.1679, 0.8321, 0.6686]], "relaxed_in": "r²SCAN", "starting_structure": "a calculated one from the Alexandria database"}, "ground_state": {"method": "r²SCAN", "program": "dft", "energy_above_hull_meV_per_atom": 61, "magnetic_order": "ferromagnetic", "kind_of_order_is_decided_in_this_method": false}, "notes_on_the_results": {"notes": ["With 2% less and more volume (steps of 0.02 in ln V), and the shape and atoms relaxed, in the same magnetic order, the pressure changes by +3.20 and −2.93 GPa, which is a bulk modulus of 153 GPa. Each 1% of volume changes a by 0.33% and c by 0.33%.", "The integral of the spin density's size, which is 0.08 μB per atom, changes by −0.72% when squeezed and by +0.67% when stretched, so d ln m/d ln V is 0.35. The net moment changes by −0.002 and +0.002 μB per formula unit.", "The remaining notes are on the crystal's structure and ground state.", "The magnetic order is undecided, since the lowest states are too close to rank with confidence.", "The ground state's Fermi level lies about 0.3 eV below a gap of about 3.8 eV, with 1 hole between them for every 15 atoms. The crystal's carriers and moments are those of holes in its anions' p bands. A functional without exact exchange spreads such holes too far, and so can a hybrid on the same symmetric structure. A real crystal would probably trap them, on single anions or in bonds between two, and not be a magnetic metal."]}, "run_times": {"this_property": ["r²SCAN relaxation in a fixed cell, 5 runs (15 atoms, 525 k-points, spin-polarised): from 20 s (2 steps) to 70 s (3 steps) on 16 vCPUs (Intel Xeon), summing to 3.1 min."]}}